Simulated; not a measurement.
{"formula": "Nb2(PO4)3", "space_group": "C2/c", "property": "a calculation that gave no result", "of": {"calculation": "a search for hops in a learned potential", "settings": {"ion": "O", "by": "vacancy"}}, "method": {"name": "a search for hops in a learned potential, for the crystal as relaxed in r²SCAN", "program": "UPET 0.3.1, and the DFT code"}, "notes": ["The remaining notes are on the crystal's structure and ground state.", "Without a U, r²SCAN can turn an insulating oxide or halide with moments into a metal.", "r²SCAN can give a metal moments that are too large, or that the real one lacks, and can choose the wrong order."], "caution": "The crystal's structure or ground state is in some doubt; see the notes after the results.", "structure": {"cell": {"a": 15.166, "b": 8.751, "c": 8.925, "beta": 123.86}, "sites": [["Nb", "8f", 0.1073, 0.2491, 0.0757], ["P", "4e", 0, 0.4673, 0.25], ["P", "8f", 0.1404, 0.1114, 0.7449], ["O", "8f", 0.0465, 0.1822, 0.5738], ["O", "8f", 0.0653, 0.4318, 0.9176], ["O", "8f", 0.0768, 0.3682, 0.2331], ["O", "8f", 0.133, 0.138, 0.9064], ["O", "8f", 0.1421, 0.0625, 0.2191], ["O", "8f", 0.2429, 0.1789, 0.7789]], "relaxed_in": "r²SCAN", "starting_structure": "a measured one from the Crystallography Open Database"}, "ground_state": {"method": "r²SCAN", "program": "dft", "energy_above_hull_meV_per_atom": 0, "magnetic_order": "ferromagnetic", "kind_of_order_is_decided_in_this_method": false}, "notes_on_the_results": {"notes": ["No barrier is given for O by vacancies, since the search in the learned potential failed to reach the saddle of a hop that may decide the barrier. So DFT had no sound path to calculate. The search ran in the learned potential PET-OMat, in a supercell of 68 atoms that repeats every 8.8 Å, with the crystal's lattice held. The vacancy and its saddles were then relaxed again in a cell of 272 atoms (17.5 Å), whose energies are given. The vacancy is lowest at O4. It is 0.03 eV higher at O3, 0.03 eV higher at O2, 0.06 eV higher at O5 and 0.09 eV higher at O1. Energies are counted from the vacancy's lowest form. The vacancy's lowest hops are one from O2 to O6, of 2.82 Å, with its saddle at 1.40 eV; one from O3 to O2, of 2.47 Å, at 1.52 eV; one from O5 to O6, of 2.85 Å, at 1.74 eV; one from O5 to O1, of 2.79 Å, at 1.77 eV; one from O3 to O6, of 2.83 Å, at 1.90 eV in the smaller cell. A saddle that is given only for the smaller cell couldn't be followed into the larger. Of 40 candidate hops, 14 were followed to a saddle. As the potential relaxes them, without DFT, the hops that it followed to a saddle cross the crystal along c at 1.90 eV, which is at best an upper limit. That figure doesn't count as a value. Halfway along, and roughly relaxed by the potential in the smaller cell, 3 hops whose saddles weren't reached lie at 1.44 eV, 1.47 eV and 1.49 eV. The search broke down there, so that is no result. 2 of their bands had their highest images at 8.41 eV and 33.40 eV when given up, which is no result either. Every barrier, place, length and energy here, but the perfect crystal's, comes from structures that the learned potential relaxed and DFT didn't. Fixed settings of the search for hops, unless a run says otherwise: BFGS relaxes the defect's forms to 0.015 eV/Å or for 150 steps, whichever comes first. Each hop is first relaxed halfway along, in up to 5 of the roomiest ways past the atoms in between. Only hops that may bear on a barrier, and a few more, get a band, by one of those ways. Another way gets one only if its middle lies below that band's top, so a lower way can be missed. A band starts with 5 to 9 images between its ends, and has springs of 1 eV/Å² and the improved tangent. FIRE moves it to 0.3 eV/Å or for 25 steps, and then, with its top image climbing and looser limits for the others, to 0.04 eV/Å or for 80 steps. A band that passes a resting place is split there. A top image that hasn't settled is then moved on its own, by BFGS. A hop is given up if its ends relax to other places, if over 0.12 eV/Å is left on its top image, or if an atom jumps over 2.2 Å between images. In a larger cell BFGS relaxes each form and saddle to 0.01 eV/Å or for 110 steps, with a saddle kept from moving along its unstable mode, or along its band if none is found. It counts as lost there if its fastest atom's distance to one of its 4 nearest neighbours changes by over 0.3 Å. Any band still running 120 minutes into the search is stopped, and so is any relaxation at 180 minutes. Fixed settings of the denser bands in PET-OMat: up to 12 hops that still have no saddle, and may decide the easiest path or the barrier that was asked for, get such bands from two starts, and keep the lower. Those have 7 to 35 images between their ends, whatever number the run has set, and springs of 5 eV/Å². FIRE moves them whole for up to 250 steps, and only then do their top images climb, by BFGS. They are given up 220 minutes into the search, and in this potential the search's other two limits on time are 180 minutes longer than usual. Within one search, any second potential only recalculates the energies, with no atom moved, and its figures aren't given here.", "The remaining notes are on the crystal's structure and ground state.", "The crystal's relaxation began in space group R-3c with 34 atoms in the primitive cell, and didn't keep that symmetry.", "The magnetic order is undecided, since the lowest states are too close to rank with confidence.", "The ground state's Fermi level lies about 0.2 eV above a gap of about 3.4 eV, with 2 electrons between them for every 34 atoms."]}, "run_times": {"this_calculation": ["The learned potential PET-OMat, relaxations and nudged elastic bands for a vacancy's hops, then single points of the smaller cell in MACE-MPA-0 (67 atoms, at least 14 paths, minima and saddles relaxed again with 271 atoms): 4.5 h on 16 vCPUs (AMD EPYC)."]}}